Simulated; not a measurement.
{"formula": "Cu2SF", "space_group": "Imma", "property": "band gap", "method": {"name": "HSE06, without phonons or spin–orbit coupling", "program": "dft", "known_error": "In our tests HSE06 closed several narrow gaps, of up to 0.3 eV, and an optical one of 0.75 eV. A zero can also be false where the real crystal has a lower symmetry."}, "notes": ["The calculation keeps the crystal's symmetry, so it could miss a gap that needs orbitals or charges to order, or atoms to pair."], "values": {"band_gap_eV": 0.0}, "structure": {"cell": {"a": 3.981, "b": 4.771, "c": 11.691}, "sites": [["Cu", "4e", 0, 0.25, 0.1004], ["Cu", "4e", 0, 0.25, 0.6902], ["S", "4e", 0, 0.25, 0.8926], ["F", "4e", 0, 0.25, 0.354]], "relaxed_in": "r²SCAN", "starting_structure": "a calculated one from the Alexandria database"}, "ground_state": {"method": "r²SCAN", "program": "dft", "energy_above_hull_meV_per_atom": 81, "band_gap_eV": 0.0, "magnetic_order": "none"}, "run_times": {"this_property": ["HSE06 single point with band energies (8 atoms, 144 k-points, bands at 7 k-points): 25 s on 16 vCPUs (AMD EPYC).", "HSE06 single point (8 atoms, 144 k-points): 18 s on 16 vCPUs (AMD EPYC).", "Together these used 11 vCPU-minutes."]}}